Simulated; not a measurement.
{"formula": "Ti5Rh3", "space_group": "Im-3m", "property": "electric field gradients and quadrupole couplings", "method": {"name": "r²SCAN", "program": "dft", "known_error": "In our tests on 74 crystals, none a known magnet or with a U, 83 quadrupole couplings lay typically 10% from the measured ones, but small ones can be far off, and in four salts with nearly degenerate d orbitals Fe's Mössbauer splittings were mostly 1.6 to 3 times too large."}, "notes": ["The gradients are for atoms at rest. Vzz is the tensor's principal value of largest size. A coupling is the size of eQVzz/h, for the isotope's tabulated quadrupole moment Q (Stone, IAEA, INDC(NDS)-0833, 2021). A site's number counts its element's sites in the structure's order.", "The gradients are those of the magnetic state, whose order, uneven filling of the orbitals or slight distortion can give a site a gradient or an asymmetry that the structure's symmetry forbids. Where it makes a site's atoms differ, the largest is given. An NQR line leaves out the hyperfine field of that order, which would split it.", "The remaining notes are on the crystal's structure and ground state.", "r²SCAN can give a metal moments that are too large, or that the real one lacks, and can choose the wrong order."], "caution": "Some of these results are doubtful; see the notes after them.", "structure": {"cell": {"a": 6.208}, "sites": [["Ti", "2a", 0, 0, 0], ["Ti", "8c", 0.25, 0.25, 0.25], ["Rh", "6b", 0, 0.5, 0.5]], "relaxed_in": "r²SCAN", "starting_structure": "a calculated one, made by putting other elements into a structure from the Materials Project or the Crystallography Open Database and relaxing it with the learned potential PET-OMat"}, "values": {"sites": {"Ti1": {"Vzz_1e21_V_per_m2": 0.0}, "Ti2": {"Vzz_1e21_V_per_m2": 1.05, "asymmetry": 0.0, "Vzz_axis": "along ⟨111⟩ (towards a neighbouring Ti)", "isotope": "49Ti", "quadrupole_coupling_size_MHz": 6.29, "highest_NQR_line_MHz": 1.35}, "Rh": {"Vzz_1e21_V_per_m2": -10.3, "asymmetry": 0.0}}}, "ground_state": {"method": "r²SCAN", "program": "dft", "energy_above_hull_meV_per_atom": 62, "magnetic_order": "antiferromagnetic"}, "notes_on_the_results": {"notes": ["At Rh, a coarser mesh of k-points may change the gradient by up to a quarter, or by 0.04 × 10²¹ V/m² where it is small.", "The remaining notes are on the crystal's structure and ground state.", "Another structure of this formula, one from Alexandria in space group P4/mmm, lies 50 meV per atom below the crystal."]}, "run_times": {"this_property": ["r²SCAN single point with electric field gradients, 2 runs (16 atoms, spin-polarised): 18 s (864 k-points) and 20 s (500 k-points) on 16 vCPUs (AMD EPYC)."]}}